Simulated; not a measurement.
{"formula": "Mn3TeO6", "space_group": "R-3", "property": "Bader charges", "method": {"name": "r²SCAN+U (U = 1.7 eV on Mn), with Bader's analysis of the density", "program": "our DFT code", "known_error": "In our tests on over 100 crystals, our DFT code's and VASP's mean charges of an element differed by 0.01 e in the median, and by about 0.3 e at most, in perchlorates, where our DFT code's match a calculation with all the electrons."}, "notes": ["A Bader charge is not an oxidation state: in a salt it's usually smaller, and in an alloy it also counts how the atoms share the space.", "Our own script averages the atoms' charges, and gives any maximum of the density on a bond between two like atoms of a non-metal or metalloid to those atoms.", "The values leave out spin–orbit coupling.", "The remaining notes are on the crystal's structure and ground state.", "In our tests on oxides of divalent Mn or Ni, the gap in r²SCAN with a U was mostly too narrow, by up to 1.8 eV.", "r²SCAN+U can choose the wrong magnetic order, or give one to a crystal that really has none."], "values": {"mean_charges_e": {"Mn": 1.56, "Te": 3.4, "O": -1.35}, "mean_basin_volumes_Å3": {"Mn": 10.7, "Te": 8.5, "O": 13.6}}, "structure": {"cell": {"a": 8.885, "c": 10.714}, "sites": [["Mn", "18f", 0.0382, 0.264, 0.2134], ["Te", "3a", 0, 0, 0], ["Te", "3b", 0, 0, 0.5], ["O", "18f", 0.0265, 0.1831, 0.889], ["O", "18f", 0.0318, 0.1974, 0.403]], "relaxed_in": "r²SCAN+U (U = 1.7 eV on Mn)", "starting_structure": "a measured one from the Crystallography Open Database"}, "ground_state": {"method": "r²SCAN+U", "program": "our DFT code", "energy_above_hull_meV_per_atom": 9, "magnetic_order": "antiferromagnetic"}, "run_times": {"this_property": ["Our DFT code, r²SCAN+U single point with Bader charges (40 atoms, 108 k-points, spin-polarised): 91 s on 16 vCPUs (AMD EPYC)."]}}